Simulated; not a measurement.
{"formula": "KNaAgF6", "space_group": "C2", "property": "relaxed structure and formation energy", "method": {"name": "r²SCAN", "program": "dft", "known_error": "On oxides and halides in our tests, it missed measured formation enthalpies by 0.07 eV per atom and volumes by 1% on average. Its competing phases and elements may have used any of our builds. Put on one zero, their energies agreed within 0.13 meV per atom in nine of ten, but about one magnetic run in fifty ended in another state."}, "notes": ["A learned potential took the relaxation's first steps, and DFT finished it. No distortion of lower symmetry was looked for, except any that an order of spins or orbitals brings, so the crystal may be unstable against one.", "The hull is built from a list of measured and predicted phases of these elements, in the same method. Most of those were relaxed by a learned potential and then loosely by DFT, which in a few left the potential's cell as it was.", "In our tests the cohesive energies of 22 transition metals missed by 0.4 eV per atom on average, and a compound carries its elements' errors in proportion.", "A label such as F1 counts that element's sites, in the structure's order.", "The formation energy is relative to bcc K, bcc Na, fcc Ag and F₂ molecules.", "Our list of phases has no other structure of this formula, so none was compared.", "r²SCAN can choose the wrong magnetic order, or give one to a crystal that really has none."], "caution": "Some of these results are doubtful; see the notes after them.", "structure": {"cell": {"a": 5.839, "b": 9.609, "c": 5.521, "beta": 90.99}, "sites": [["K", "2a", 0, 0, 0], ["Na", "2b", 0, 0.6764, 0.5], ["Ag", "2b", 0, 0.3342, 0.5], ["F", "4c", 0.1388, 0.4793, 0.693], ["F", "4c", 0.1516, 0.1934, 0.6927], ["F", "4c", 0.2112, 0.8254, 0.7196]], "relaxed_in": "r²SCAN", "before_relaxation": {"source": "a calculated one from the Alexandria database", "space_group": "C2", "cell": {"a": 5.97, "b": 9.875, "c": 5.528, "beta": 90.58}, "sites": [["K", "2a", 0, 0, 0], ["Na", "2b", 0, 0.677, 0.5], ["Ag", "2b", 0, 0.3354, 0.5], ["F", "4c", 0.1357, 0.4805, 0.6967], ["F", "4c", 0.1505, 0.1952, 0.6963], ["F", "4c", 0.2068, 0.825, 0.7224]]}}, "values": {"formation_energy_eV_per_atom": -1.951, "energy_above_hull_meV_per_atom": 25, "cohesive_energy_eV_per_atom": 3.07, "band_gap_eV": 0.7, "gap_is_direct": true, "least_direct_gap_eV": 0.7, "density_g_per_cm3": 3.04, "volume_Å3_per_atom": 17.21, "magnetic_order": "ferromagnetic", "kind_of_order_is_decided_in_this_method": false, "net_moment_μB_per_formula_unit": 1.0, "dimensions_of_bonding": 3, "is_polar": true, "nearest_neighbours_Å": {"Ag–F": 1.93, "Na–F": 2.23, "K–F": 2.61}, "neighbours": {"K": "6 F (2 at 2.61, 2 at 2.68 and 2 at 2.69 Å) [KF₆ octahedron, angles 85 to 101°]", "Na": "6 F (2 at 2.23, 2 at 2.31 and 2 at 2.32 Å) [NaF₆ octahedron, angles 70 to 101°]", "Ag": "6 F (4 at 1.93 and 2 at 2.10 Å) [AgF₆ octahedron, angles 86 to 93°]", "F1": "1 Ag at 1.93 Å, 1 Na at 2.31 Å and 1 K at 2.69 Å", "F2": "1 Ag at 1.93 Å, 1 Na at 2.32 Å and 1 K at 2.68 Å", "F3": "1 Ag at 2.10 Å, 1 Na at 2.23 Å and 1 K at 2.61 Å"}, "shortest_distances_of_other_pairs_Å": {"Na–Ag": 3.29}, "lowest_mixture_of_other_formulas": [{"formula": "K2AgF6", "space_group": "C2/m", "share_of_atoms": 0.333, "formation_energy_eV_per_atom": -2.013, "structure_is_from": "Alexandria"}, {"formula": "KAgF6", "space_group": "R-3", "share_of_atoms": 0.296, "formation_energy_eV_per_atom": -1.508, "structure_is_from": "our own calculations"}, {"formula": "NaAgF4", "space_group": "I4/mcm", "share_of_atoms": 0.222, "formation_energy_eV_per_atom": -1.89, "structure_is_from": "the Materials Project"}, {"formula": "NaF", "space_group": "Fm-3m", "share_of_atoms": 0.148, "formation_energy_eV_per_atom": -2.951, "structure_is_from": "the Materials Project"}], "energy_above_that_mixture_meV_per_atom": 25}, "notes_on_the_results": {"notes": ["Another state ties with parallel spins, which are shown by convention.", "The lowest orders that were compared lie within 1 meV per magnetic atom of each other, so in this method the crystal would order only below about 10 K, if at all, unless other pairs of spins couple more strongly.", "Through its 6 F, Na shares edges with 3 Ag. Through its 6 F, Ag shares edges with 3 Na. That count leaves out K.", "The magnetic order is undecided, since the lowest states are too close to rank with confidence.", "The band gap is direct, at the zone-boundary point k = (0, 1, 0.5). Both edges of the gap belong to the majority spin. The valence bands are as high at Γ, to within 0.01 eV. Here k is in the reciprocal axes of the conventional cell.", "Without a U, the gap in r²SCAN of a compound with moments on an open d shell can be several times too narrow."]}, "run_times": {"relaxation_and_ground_state": ["The learned potential PET-MAD, first guess at the structure, which DFT may not use (9 atoms): 14 s on 4 vCPUs (AMD EPYC).", "r²SCAN single point, 6 runs (9 atoms): from 16 s (120 k-points, light settings) to 31 s (160 k-points, spin-polarised, light settings) on 4 vCPUs (Intel Xeon), summing to 2.5 min.", "r²SCAN single point, 8 runs (spin-polarised): from 11 s (9 atoms, 256 k-points) to 28 s (18 atoms, 120 k-points) on 16 vCPUs, summing to 2.5 min.", "r²SCAN relaxation (9 atoms, 120 k-points, spin-polarised, 8 steps): 20 s on 16 vCPUs (Intel Xeon).", "r²SCAN single point with band energies, 2 runs (9 atoms, 240 k-points, spin-polarised): 35 s (bands at 28 k-points) and 47 s (bands at 235 k-points) on 16 vCPUs (Intel Xeon).", "Together these used 78 vCPU-minutes."]}}